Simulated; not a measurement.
{"formula": "C16H20CuMo6N6O22", "space_group": "P-1", "property": "magnetic ground state among collinear orders", "method": {"name": "r²SCAN+rVV10", "program": "dft", "known_error": "On insulators without a U in our tests, it told rightly whether a magnet has a net moment or is an antiferromagnet in 124 of 135, missed measured ordered moments by 0.4 μB on average, and gave an order to 9 of 22 that really have none. Its competing phases and elements may have used any of our builds. Put on one zero, their energies agreed within 0.13 meV per atom in nine of ten, but about one magnetic run in fifty ended in another state."}, "notes": ["The moments are spins alone, and a site's is that within a sphere whose radius is about 0.4 of its atom's shortest bond.", "A label such as N1 counts that element's sites, in the structure's order.", "r²SCAN binds monovalent Cu in oxides too weakly against divalent Cu and the metal, by about 0.1 eV for each Cu atom in our test against measurement. So it makes Cu₂O unstable against CuO and Cu, though the real one is stable.", "Without a U, the gap in r²SCAN+rVV10 of a compound with moments on an open d shell can be several times too narrow."], "caution": "Some of these results are doubtful; see the notes after them.", "values": {"magnetic_order": "ferromagnetic", "kind_of_order_is_decided_in_this_method": false, "net_moment_μB_per_formula_unit": 1.0, "magnetisation_T": 0.016, "site_moments_μB": {"Cu": 0.73, "N1": 0.05}}, "structure": {"cell": {"a": 7.606, "b": 9.802, "c": 10.322, "alpha": 106.11, "beta": 92.3, "gamma": 98.62}, "sites": [["Cu", "1a", 0, 0, 0], ["Mo", "2i", 0.0072, 0.8996, 0.6148], ["Mo", "2i", 0.3031, 0.1963, 0.6412], ["Mo", "2i", 0.491, 0.077, 0.359], ["C", "2i", 0.1542, 0.7247, 0.8856], ["C", "2i", 0.1705, 0.6103, 0.2955], ["C", "2i", 0.1841, 0.6463, 0.0657], ["C", "2i", 0.2133, 0.6156, 0.9289], ["C", "2i", 0.2186, 0.5393, 0.3855], ["C", "2i", 0.2254, 0.5726, 0.1642], ["C", "2i", 0.3254, 0.461, 0.128], ["C", "2i", 0.373, 0.3959, 0.2229], ["O", "2i", 0.0008, 0.7203, 0.5918], ["O", "2i", 0.0208, 0.0314, 0.2145], ["O", "2i", 0.0471, 0.128, 0.593], ["O", "2i", 0.2542, 0.9568, 0.6191], ["O", "2i", 0.2607, 0.0922, 0.4146], ["O", "2i", 0.2545, 0.1059, 0.0134], ["O", "2i", 0.3096, 0.235, 0.8154], ["O", "2i", 0.3329, 0.3599, 0.6076], ["O", "2i", 0.4264, 0.7451, 0.6201], ["O", "2i", 0.449, 1.0042, 0.187], ["O", "2i", 0.4817, 0.8737, 0.4028], ["N", "2i", 0.0921, 0.8163, 0.9882], ["N", "2i", 0.1091, 0.7668, 0.0957], ["N", "2i", 0.3198, 0.4367, 0.348], ["H", "2i", 0.0778, 0.8281, 0.1859], ["H", "2i", 0.0917, 0.6948, 0.3296], ["H", "2i", 0.1516, 0.7398, 0.7861], ["H", "2i", 0.1803, 0.5627, 0.4878], ["H", "2i", 0.2662, 0.5249, 0.8681], ["H", "2i", 0.2925, 0.1348, 0.9336], ["H", "2i", 0.3567, 0.3882, 0.4186], ["H", "2i", 0.3657, 0.4236, 0.0265], ["H", "2i", 0.3429, 0.0577, 0.0454], ["H", "2i", 0.4538, 0.3122, 0.2038]], "relaxed_in": "r²SCAN+rVV10", "starting_structure": "a measured one from the Crystallography Open Database"}, "ground_state": {"method": "r²SCAN+rVV10", "program": "dft", "energy_above_hull_meV_per_atom": 165}, "notes_on_the_results": {"notes": ["The magnetic order is undecided, since the lowest states are too close to rank with confidence. One of them has opposed spins and no net moment, and the values are for another. The spins lie 7.6 Å or more apart and hardly couple, so they would be paramagnetic at all but the lowest temperatures.", "This is the lowest state found from nine collinear starts. With the full k-points, and relaxed only where that promised a gain, the best other state, in which the share of Cu–Cu pairs that are opposed is all at 7.61 Å, all at 9.80 Å and all at 10.32 Å, lies within 0.1 meV per Cu of it."]}}